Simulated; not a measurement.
{"formula": "EuSO4", "space_group": "Pnma", "property": "effective masses", "method": {"name": "r²SCAN without spin–orbit coupling or phonons, as the bare bands' conductivity masses, averaged over each edge's carriers at 300 K", "program": "The DFT code and BoltzTraP2 26.3.1", "known_error": "We have no test on magnets or on bands as narrow as its holes', whose masses depend strongly on the functional, and whose real carriers often hop as small polarons."}, "notes": ["A carrier's mass is the harmonic mean over directions.", "The distance to the next band is the least at one k-point, among the states within 0.1 eV of the edge.", "A density-of-states mass is that of one band with both spins which would hold as many carriers.", "Spin–orbit coupling on its heavy atoms can change the masses markedly.", "The moments are held in their order, which a real crystal may have lost at 300 K. Another order, even of nearly the same energy, can halve or double a heavy mass.", "Values are capped at 50 mₑ. A heavier mass is only rough, and the interpolation's noise can make it far too light.", "r²SCAN puts europium's filled 4f states too high, so the holes here may be theirs where a real crystal's aren't.", "The remaining notes are on the crystal's structure and ground state.", "r²SCAN can make the volume of a compound of divalent Eu 5% too small.", "Going by its formulas, the lowest mixture of competing phases holds more trivalent Eu than the crystal does. r²SCAN binds that ion too weakly, and so puts the crystal too low against that mixture, by up to about 100 meV per atom.", "r²SCAN puts europium's filled 4f states too high, so the real gap may be much wider than r²SCAN's.", "r²SCAN can choose the wrong magnetic order, or give one to a crystal that really has none."], "caution": "Some of these results are doubtful; see the notes after them.", "values": {"electron_mass_mₑ": 0.51, "electron_masses_by_direction_mₑ": {"along b": 0.48, "along a": 0.51, "along c": 0.55}, "electron_density_of_states_mass_mₑ": 0.31, "effective_density_of_conduction_states_at_300_K_per_cm3": 4.4e+18, "conduction_bottom_at": "Γ", "distance_to_the_next_conduction_band_of_its_spin_eV": 0.54, "distance_to_the_conduction_bottom_of_the_other_spin_eV": 0.4, "hole_mass_mₑ": "over 50", "hole_masses_by_direction_mₑ": {"along b": "over 50", "along c": "over 50", "along a": "over 50"}, "hole_density_of_states_mass_mₑ": "over 50", "valence_top_at": "Γ", "distance_to_the_next_valence_band_of_its_spin_eV": 0.0, "distance_to_the_valence_top_of_the_other_spin_eV": "over 3"}, "structure": {"cell": {"a": 8.35, "b": 5.353, "c": 6.881}, "sites": [["Eu", "4c", 0.184, 0.25, 0.1569], ["S", "4c", 0.0632, 0.25, 0.6842], ["O", "4c", 0.1961, 0.25, 0.5424], ["O", "4c", 0.406, 0.25, 0.9099], ["O", "8d", 0.0783, 0.0248, 0.8107]], "relaxed_in": "r²SCAN", "starting_structure": "a calculated one from the Materials Project"}, "ground_state": {"method": "r²SCAN", "program": "dft", "energy_above_hull_meV_per_atom": 0, "magnetic_order": "ferromagnetic", "kind_of_order_is_decided_in_this_method": false}, "notes_on_the_results": {"notes": ["Holes, whose edge lies at Γ: 470 mₑ along b, 760 along c and 890 along a, with a harmonic mean of 660. Their density-of-states mass, that of one band with both spins which would hold as many carriers as all their valleys do, is 85 mₑ. Two bands of one spin meet at the edge. The other spin's edge lies about 4.86 eV lower.", "The gap of these bands, 1.87 eV, is well under HSE06's, 4.19, so their edges may be other states than the real ones, or have other shapes.", "The interpolation failed our checks on a uniform k-mesh of 180 points, so these masses are from one of 1,232, with any finer points near the band edges.", "The remaining notes are on the crystal's structure and ground state.", "The magnetic order is undecided, since the lowest states are too close to rank with confidence.", "The gap depends on the order: in r²SCAN and on the same k-points, another state, with a net moment of 3.5 μB per formula unit, has a gap that is 0.09 eV wider."]}, "run_times": {"this_property": ["r²SCAN single point with band energies, 21 runs (24 atoms, 120 k-points, spin-polarised): from 11 s (bands at 1 k-point) to 77 s (bands at 320 k-points) on 16 vCPUs (AMD EPYC), summing to 14 min.", "BoltzTraP2, band interpolation and Boltzmann transport, 2 runs (24 atoms, 31 bands): 30 s (159 irreducible k-points) and 81 s (401 irreducible k-points) on 4 vCPUs (AMD EPYC).", "BoltzTraP2, band interpolation and Boltzmann transport (24 atoms, 31 bands, 961 irreducible k-points): 4.2 min on 32 vCPUs (AMD EPYC).", "Together these used 6.2 vCPU-hours."]}}